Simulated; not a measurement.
{"formula": "La2NiAu3Ga4", "space_group": "P-4m2", "property": "relaxed structure and formation energy", "method": {"name": "r²SCAN", "program": "our DFT code", "known_error": "On alloys and other crystals with few anions or none in our tests, it missed measured formation enthalpies by 0.05 eV per atom and volumes by 1.5% on average. Its competing phases and elements may have used any of our builds. Put on one zero, their energies agreed within 0.13 meV per atom in nine of ten, but about one magnetic run in fifty ended in another state."}, "notes": ["A learned potential took the relaxation's first steps, and DFT finished it. No distortion of lower symmetry was looked for, except any that an order of spins or orbitals brings, so the crystal may be unstable against one.", "The values with spin–orbit coupling rest on a further run, with no atom moved. All the others leave it out. In our tests on six compounds, our DFT code and VASP differed by 0.01 eV per atom on average in the coupling's effect on the formation energy.", "The hull is built from a list of measured and predicted phases of these elements, in the same method. Most of those were relaxed by a learned potential and then loosely by DFT, which in a few left the potential's cell as it was.", "In our tests the cohesive energies of 22 transition metals missed by 0.4 eV per atom on average, and a compound carries its elements' errors in proportion.", "The states at the Fermi level are averaged over about 0.1 eV.", "A label such as Au1 counts that element's sites, in the structure's order.", "The formation energy is relative to double hcp La, ferromagnetic fcc Ni, fcc Au and α-Ga.", "Our list of phases has no other structure of this formula, so none was compared."], "structure": {"cell": {"a": 4.382, "c": 10.453}, "sites": [["La", "2g", 0, 0.5, 0.2453], ["Ni", "1a", 0, 0, 0], ["Au", "1b", 0.5, 0.5, 0], ["Au", "2g", 0, 0.5, 0.6357], ["Ga", "1c", 0.5, 0.5, 0.5], ["Ga", "1d", 0, 0, 0.5], ["Ga", "2g", 0, 0.5, 0.8809]], "relaxed_in": "r²SCAN", "before_relaxation": {"source": "a calculated one from the Alexandria database", "space_group": "P-4m2", "cell": {"a": 4.427, "c": 10.531}, "sites": [["La", "2g", 0, 0.5, 0.2419], ["Ni", "1a", 0, 0, 0], ["Au", "1b", 0.5, 0.5, 0], ["Au", "2g", 0, 0.5, 0.6381], ["Ga", "1c", 0.5, 0.5, 0.5], ["Ga", "1d", 0, 0, 0.5], ["Ga", "2g", 0, 0.5, 0.8817]]}}, "values": {"formation_energy_eV_per_atom": -0.693, "energy_above_hull_meV_per_atom": 39, "cohesive_energy_eV_per_atom": 4.11, "band_gap_eV": 0.0, "states_at_fermi_level_per_eV_per_atom": 0.55, "unenhanced_sommerfeld_coefficient_mJ_per_K2_per_mol_of_atoms": 1.29, "density_g_per_cm3": 9.98, "volume_Å3_per_atom": 20.07, "magnetic_order": "none", "formation_energy_with_spin_orbit_eV_per_atom": -0.717, "band_gap_with_spin_orbit_eV": 0.0, "states_at_fermi_level_with_spin_orbit_per_eV_per_atom": 0.54, "dimensions_of_bonding": 3, "is_polar": false, "nearest_neighbours_Å": {"Au–Ga": 2.52, "Ni–Ga": 2.52, "La–Au": 3.34}, "neighbours": {"La": "6 Au (4 at 3.34 and 2 at 3.37 Å), 8 Ga (4 at 3.37 and 4 at 3.45 Å) and 2 Ni at 3.37 Å", "Ni": "4 Ga at 2.52 Å, 4 Au at 3.10 Å and 4 La at 3.37 Å [distorted cuboctahedron]", "Au1": "4 Ga at 2.52 Å, 4 Ni at 3.10 Å and 4 La at 3.37 Å", "Au2": "5 Ga (1 at 2.56 and 4 at 2.61 Å) and 4 La at 3.34 Å", "Ga1 and Ga2": "4 Au at 2.61 Å, 4 Ga at 3.10 Å and 4 La at 3.45 Å [distorted cuboctahedron]", "Ga3": "2 Ni at 2.52 Å, 3 Au (2 at 2.52 and 1 at 2.56 Å) and 4 La at 3.37 Å"}, "lowest_mixture_of_other_formulas": [{"formula": "LaAu2Ga2", "space_group": "P4/nmm", "share_of_atoms": 0.5, "formation_energy_eV_per_atom": -0.76, "structure_is_from": "Alexandria"}, {"formula": "LaAuGa", "space_group": "Imm2", "share_of_atoms": 0.3, "formation_energy_eV_per_atom": -0.905, "structure_is_from": "Alexandria"}, {"formula": "NiGa", "space_group": "P6/mmm", "share_of_atoms": 0.2, "formation_energy_eV_per_atom": -0.402, "structure_is_by_analogy": true}], "energy_above_that_mixture_meV_per_atom": 39}, "notes_on_the_results": {"notes": ["The NiGa in the mixture lies 41 meV per atom below a measured form, which is in space group Pm-3m (COD 1523760).", "No lower state came from starting with parallel or opposed spins."]}, "run_times": {"relaxation_and_ground_state": ["The learned potential PET-OMat, first guess at the structure, which DFT may not use (10 atoms): 7 s on 4 vCPUs (AMD EPYC).", "Our DFT code, r²SCAN single point, 9 runs (10 atoms): from 10 s (200 k-points, light settings) to 31 s (432 k-points) on 4 vCPUs (AMD EPYC), summing to 3.1 min.", "Our DFT code, r²SCAN single point, 3 runs (20 atoms, spin-polarised, light settings): from 24 s (100 k-points) to 39 s (128 k-points) on 16 vCPUs (AMD EPYC), summing to 91 s.", "Our DFT code, r²SCAN relaxation, 2 runs (10 atoms): 11 s (196 k-points, 5 steps) and 16 s (432 k-points, 4 steps) on 16 vCPUs (AMD EPYC).", "Our DFT code, r²SCAN single point with band energies (10 atoms, 256 k-points, bands at 115 k-points): 18 s on 16 vCPUs (AMD EPYC).", "Our DFT code, r²SCAN single point with density of states (10 atoms, 147 k-points, 1,176-point k-mesh for the density of states): 10 s on 16 vCPUs (AMD EPYC).", "Our DFT code, r²SCAN+SOC single point with density of states (10 atoms, 147 k-points, 1,176-point k-mesh for the density of states): 39 s on 16 vCPUs (AMD EPYC).", "Together these used 62 vCPU-minutes."]}}